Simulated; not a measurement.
{"formula": "Na2Tl3AgBr6", "space_group": "C2/m", "property": "electric field gradients and quadrupole couplings", "method": {"name": "r²SCAN+rVV10", "program": "dft", "known_error": "In our tests on 74 crystals, 83 quadrupole couplings of various elements lay typically 10% from the measured ones, and within 25% four times in five, though small ones can be far off."}, "notes": ["The gradients are for atoms at rest. Vzz is the tensor's principal value of largest size. A coupling is the size of eQVzz/h, for the isotope's tabulated quadrupole moment Q (Stone, IAEA, INDC(NDS)-0833, 2021). A site's number counts its element's sites in the structure's order.", "Spin–orbit coupling is left out, which can move the gradients at and beside Tl. In our tests it moved some heavy elements' by next to nothing, and Bi's in Bi₂Se₃ by over half.", "We haven't compared a gradient at Tl1 and Tl2 with measurement, so the known error doesn't cover it.", "The remaining notes are on the crystal's structure and ground state.", "r²SCAN+rVV10 puts Cu's and Ag's filled d levels too high, so such a compound's gap is typically 1 to 2 eV too narrow, and can close.", "With spin–orbit coupling a gap in r²SCAN+rVV10 is usually too narrow, so it needn't be nearer the real one than the gap without."], "caution": "Some of these results are doubtful; see the notes after them.", "structure": {"cell": {"a": 19.456, "b": 4.299, "c": 8.972, "beta": 107.38}, "sites": [["Na", "4i", 0.3355, 0, 0.1656], ["Tl", "2a", 0, 0, 0], ["Tl", "4i", 0.3314, 0, 0.6604], ["Ag", "2c", 0, 0, 0.5], ["Br", "4i", 0.1539, 0, 0.6033], ["Br", "4i", 0.175, 0, 0.0676], ["Br", "4i", 0.4953, 0, 0.2751]], "relaxed_in": "r²SCAN+rVV10", "starting_structure": "a calculated one from the Alexandria database"}, "values": {"sites": {"Na": {"Vzz_1e21_V_per_m2": 0.173, "asymmetry": 0.15, "isotope": "23Na", "quadrupole_coupling_size_MHz": 0.435, "highest_NQR_line_MHz": 0.218}, "Tl1": {"Vzz_1e21_V_per_m2": -4.93, "asymmetry": 0.02}, "Tl2": {"Vzz_1e21_V_per_m2": -5.89, "asymmetry": 0.11}, "Ag": {"Vzz_1e21_V_per_m2": -1.67, "asymmetry": 0.81}, "Br1": {"Vzz_1e21_V_per_m2": 6.02, "asymmetry": 0.28, "Vzz_axis": "at 13° to its shortest bond (to Ag)", "isotope": "79Br", "quadrupole_coupling_size_MHz": 44.9, "highest_NQR_line_MHz": 22.8}, "Br2": {"Vzz_1e21_V_per_m2": 1.96, "asymmetry": 0.01, "Vzz_axis": "at 58° to its shortest bond (to Na)", "isotope": "79Br", "quadrupole_coupling_size_MHz": 14.6, "highest_NQR_line_MHz": 7.32}, "Br3": {"Vzz_1e21_V_per_m2": -4.9, "asymmetry": 0.28, "Vzz_axis": "towards a neighbouring Na", "isotope": "79Br", "quadrupole_coupling_size_MHz": 36.6, "highest_NQR_line_MHz": 18.5}}}, "ground_state": {"method": "r²SCAN+rVV10", "program": "dft", "energy_above_hull_meV_per_atom": 37, "magnetic_order": "none"}, "notes_on_the_results": {"notes": ["By Löwdin's projections, Br1's p orbital along the axis of Vzz holds 1.81 electrons, and the two across it 1.85 each on average; Br2's p orbital along the axis of Vzz holds 1.83 electrons, and the two across it 1.86 each on average; Br3's p orbital along the axis of Vzz holds 1.85 electrons, and the two across it 1.81 each on average. These counts move charge from anions to cations, so they compare only between sites with like neighbours, and to about 0.03 electron. In our tests an imbalance of under 0.2 electron followed the gradient poorly.", "Where the asymmetry is near 1, Vzz's sign and axis say little."]}, "run_times": {"this_property": ["r²SCAN+rVV10 single point with electric field gradients (12 atoms, 135 k-points): 9 s on 16 vCPUs (Intel Xeon).", "r²SCAN+rVV10 single point (12 atoms, 135 k-points): 17 s on 16 vCPUs (Intel Xeon).", "Together these used 6.9 vCPU-minutes."]}}